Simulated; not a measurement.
{"formula": "Sc2HfCu", "space_group": "P4/mmm", "property": "relaxed structure and formation energy", "method": {"name": "r²SCAN", "program": "dft", "known_error": "On alloys and other crystals with few anions or none in our tests, it missed measured formation enthalpies by 0.05 eV per atom and volumes by 1.5% on average. Its competing phases and elements may have used any of our builds. Put on one zero, their energies agreed within 0.13 meV per atom in nine of ten, but about one magnetic run in fifty ended in another state."}, "notes": ["A learned potential took the relaxation's first steps, and DFT finished it. No distortion of lower symmetry was looked for, except any that an order of spins or orbitals brings, so the crystal may be unstable against one.", "The values with spin–orbit coupling rest on a further run, with no atom moved. All the others leave it out.", "The hull is built from a list of measured and predicted phases of these elements, in the same method. Most of those were relaxed by a learned potential and then loosely by DFT, which in a few left the potential's cell as it was.", "In our tests the cohesive energies of 22 transition metals missed by 0.4 eV per atom on average, and a compound carries its elements' errors in proportion.", "The states at the Fermi level are averaged over about 0.1 eV.", "The formation energy is relative to hcp Sc (ferromagnetic in r²SCAN, unlike the real metal; the moments lower that metal by about 40 meV per Sc atom), hcp Hf and fcc Cu.", "Our list of phases has no other structure of this formula, so none was compared."], "values": {"formation_energy_eV_per_atom": -0.079, "energy_above_hull_meV_per_atom": 75, "cohesive_energy_eV_per_atom": 4.66, "band_gap_eV": 0.0, "states_at_fermi_level_per_eV_per_atom": 1.0, "unenhanced_sommerfeld_coefficient_mJ_per_K2_per_mol_of_atoms": 2.37, "density_g_per_cm3": 6.86, "volume_Å3_per_atom": 20.08, "magnetic_order": "none", "formation_energy_with_spin_orbit_eV_per_atom": -0.083, "band_gap_with_spin_orbit_eV": 0.0, "states_at_fermi_level_with_spin_orbit_per_eV_per_atom": 0.92, "dimensions_of_bonding": 3, "is_polar": false, "nearest_neighbours_Å": {"Sc–Cu": 2.81, "Hf–Hf": 3.17}, "neighbours": {"Sc": "4 Cu at 2.81 Å, 5 Sc (4 at 3.17 and 1 at 3.40 Å) and 4 Hf at 3.21 Å", "Hf": "4 Hf at 3.17 Å and 8 Sc at 3.21 Å [cuboctahedron]", "Cu": "8 Sc at 2.81 Å and 4 Cu at 3.17 Å [distorted cuboctahedron]"}, "lowest_mixture_of_other_formulas": [{"formula": "Sc2Cu", "space_group": "Pnma", "share_of_atoms": 0.75, "formation_energy_eV_per_atom": -0.205, "structure_is_by_analogy": true}, {"formula": "Hf", "share_of_atoms": 0.25}], "energy_above_that_mixture_meV_per_atom": 75}, "structure": {"cell": {"a": 3.168, "c": 8.002}, "sites": [["Sc", "2g", 0, 0, 0.2874], ["Hf", "1c", 0.5, 0.5, 0], ["Cu", "1d", 0.5, 0.5, 0.5]], "relaxed_in": "r²SCAN", "before_relaxation": {"source": "a calculated one from the Alexandria database", "space_group": "P4/mmm", "cell": {"a": 3.185, "c": 7.986}, "sites": [["Sc", "2g", 0, 0, 0.2826], ["Hf", "1c", 0.5, 0.5, 0], ["Cu", "1d", 0.5, 0.5, 0.5]]}}, "notes_on_the_results": {"notes": ["No lower state came from starting with parallel or opposed spins."]}, "run_times": {"relaxation_and_ground_state": ["The learned potential PET-MAD, first guess at the structure, which DFT may not use (4 atoms): 16 s on 4 vCPUs (AMD EPYC).", "r²SCAN single point, 17 runs: from 9 s (4 atoms, 384 k-points, light settings) to 61 s (8 atoms, 192 k-points, spin-polarised, light settings) on 4 vCPUs (Intel Xeon), summing to 6.8 min.", "r²SCAN relaxation (4 atoms, 486 k-points, 5 steps): 22 s on 4 vCPUs (Intel Xeon).", "r²SCAN relaxation (4 atoms, 2,700 k-points, 5 steps): 17 s on 16 vCPUs (Intel Xeon).", "r²SCAN single point with band energies (4 atoms, 576 k-points, bands at 256 k-points): 30 s on 4 vCPUs (Intel Xeon).", "r²SCAN single point with density of states (4 atoms, 2,000 k-points): 31 s on 4 vCPUs (Intel Xeon).", "r²SCAN+SOC single point with density of states (4 atoms, 2,000 k-points): 34 s on 16 vCPUs (Intel Xeon).", "Together these used 48 vCPU-minutes."]}}